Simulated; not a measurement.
{"formula": "C14H9F3N4O", "space_group": "P-1", "property": "band gap", "method": {"name": "HSE06, without phonons or spin–orbit coupling, but for the values that name the coupling", "program": "dft", "known_error": ""}, "notes": ["HSE06's band edges were sought on its k-mesh, at points where the ground state's bands lie at or near their edges, and where its own levels pointed to a narrower gap. So a place that symmetry doesn't fix is usually taken from those bands, and is only rough.", "Coordinates of k are in the reciprocal axes of the conventional cell."], "structure": {"cell": {"a": 7.601, "b": 7.88, "c": 10.44, "alpha": 86.35, "beta": 76.98, "gamma": 86.1}, "sites": [["C", "2i", 0.0543, 0.2213, 0.418], ["C", "2i", 0.0675, 0.4946, 0.7163], ["C", "2i", 0.1041, 0.5014, 0.3123], ["C", "2i", 0.1166, 0.7729, 0.6096], ["C", "2i", 0.1166, 0.2711, 0.0414], ["C", "2i", 0.1233, 0.1142, 0.1022], ["C", "2i", 0.1642, 0.3572, 0.3788], ["C", "2i", 0.1766, 0.6311, 0.6776], ["C", "2i", 0.218, 0.6466, 0.278], ["C", "2i", 0.2733, 0.371, 0.0142], ["C", "2i", 0.2878, 0.0543, 0.136], ["C", "2i", 0.3802, 0.6699, 0.3177], ["C", "2i", 0.4285, 0.8302, 0.27], ["C", "2i", 0.4217, 0.0786, 0.6995], ["H", "2i", -0.0062, 0.3267, 0.0158], ["H", "2i", 0.008, 0.036, 0.1273], ["H", "2i", 0.1026, 0.1114, 0.4707], ["H", "2i", 0.1139, 0.3839, 0.769], ["H", "2i", 0.2028, 0.8786, 0.5787], ["H", "2i", 0.2972, 0.3507, 0.4008], ["H", "2i", 0.3068, 0.6287, 0.704], ["H", "2i", 0.4493, 0.5863, 0.3782], ["H", "2i", 0.4617, 0.6389, 0.9606], ["O", "2i", 0.281, 0.5179, 0.962], ["N", "2i", 0.1715, 0.7839, 0.2089], ["N", "2i", 0.2999, 0.8954, 0.2042], ["N", "2i", 0.4228, 0.2927, 0.0509], ["N", "2i", 0.4334, 0.1392, 0.1103], ["F", "2i", 0.2842, 0.0492, 0.8026], ["F", "2i", 0.3499, 0.1746, 0.6102], ["F", "2i", 0.4798, 0.9284, 0.6453]], "relaxed_in": "r²SCAN+rVV10", "starting_structure": "a measured one from the Crystallography Open Database"}, "values": {"band_gap_eV": 3.36, "gap_type": "indirect", "valence_top_at": "zone-boundary point k = (0.5, 0, 0.5)", "conduction_bottom_at": "zone-boundary point k = (0, 0.5, 0)", "least_direct_gap_eV": 3.5, "least_direct_gap_at": "near k = (0.17, 0.17, 0.28)", "band_gap_with_spin_orbit_eV": 3.36}, "ground_state": {"method": "r²SCAN+rVV10", "program": "dft", "energy_above_hull_meV_per_atom": 329, "band_gap_eV": 2.59, "magnetic_order": "none"}, "notes_on_the_results": {"notes": ["Spin–orbit coupling doesn't change the gap in r²SCAN on this structure, and so is taken not to change HSE06's.", "The remaining notes are on the crystal's structure and ground state.", "Its volume ends 8% smaller and its cell's c ends 7% shorter than in the measured structure from which it began. The calculation leaves out thermal and zero-point expansion."]}, "run_times": {"this_property": ["HSE06 single point with band energies (62 atoms, 18 k-points, bands at 7 k-points): 31 s on 32 vCPUs (AMD EPYC).", "r²SCAN single point, 2 runs (62 atoms): 15 s (18 k-points) and 43 s (72 k-points) on 16 vCPUs (Intel Xeon).", "r²SCAN single point with band energies, 2 runs (62 atoms, 18 k-points): 9 s (bands at 38 k-points) and 50 s (bands at 81 k-points) on 16 vCPUs.", "r²SCAN+SOC single point with band energies (62 atoms, 18 k-points, with a search for the band edges over many further k-points): 39 s on 16 vCPUs (Intel Xeon).", "Together these used 58 vCPU-minutes.", "Of these, the runs added for a study of the band edges with spin–orbit coupling (methods run: r²SCAN, r²SCAN+SOC) used 42 vCPU-minutes.", "A calculation may also rest on runs that weren't added for it."]}}